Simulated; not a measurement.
{"formula": "AcPuO5", "space_group": "Immm", "property": "magnetic ground state among collinear orders", "method": {"name": "r²SCAN+U (U = 1 eV on Pu)", "program": "dft", "known_error": "Our tests don't give its error for the magnetic order of a compound of Np or Pu, and it can choose the wrong order, or give one to a crystal that really has none."}, "notes": ["The moments are spins alone, and a site's is that within a sphere whose radius is about 0.4 of its atom's shortest bond.", "A label such as O2 counts that element's sites, in the structure's order.", "The values with spin–orbit coupling rest on a further run, with no atom moved and the spins started along c. All the others leave it out. A small change in an actinide's spin doesn't show that the coupling matters little.", "The moments on plutonium are the spins alone, without the orbital moment, which opposes the spin and is usually as large or larger. The real moments on plutonium, and their order, may be quite different, or they may vanish.", "With spin–orbit coupling a gap in r²SCAN+U is usually too narrow, so it needn't be nearer the real one than the gap without."], "caution": "Some of these results are doubtful; see the notes after them.", "values": {"magnetic_order": "antiferromagnetic", "kind_of_order_is_decided_in_this_method": true, "net_moment_μB_per_formula_unit": 0.0, "site_moments_μB": {"Pu": [1.12, -1.12], "O2": [0.07, -0.07], "O3": [0.06, -0.06]}, "with_spin_orbit": {"sizes_of_spin_moments_μB": {"Pu": 1.06}}, "without_it_on_the_same_k_points": {"sizes_of_spin_moments_μB": {"Pu": 1.12}}, "list_of_orders": [{"order": "the ground state's order (spins opposed in all of the Pu–Pu pairs at 4.23 Å, half at 5.91 Å and all at 6.77 Å)", "energy_meV_per_magnetic_atom": -13.8}, {"order": "spins opposed in all of the Pu–Pu pairs at 4.23 Å, half at 5.91 Å and none at 6.77 Å", "energy_meV_per_magnetic_atom": -12.9}, {"order": "spins opposed in none of the Pu–Pu pairs at 4.23 Å, half at 5.91 Å and all at 6.77 Å", "energy_meV_per_magnetic_atom": -1.8}, {"order": "parallel spins", "energy_meV_per_magnetic_atom": 0}]}, "structure": {"cell": {"a": 4.235, "b": 6.769, "c": 8.72}, "sites": [["Ac", "2a", 0, 0, 0], ["Pu", "2c", 0.5, 0.5, 0], ["O", "2d", 0.5, 0, 0.5], ["O", "4h", 0, 0.2957, 0.5], ["O", "4i", 0, 0, 0.2862]], "relaxed_in": "r²SCAN+U (U = 1 eV on Pu)", "starting_structure": "a guess, made by putting other elements into another crystal's structure, and relaxing or resizing it with learned potentials"}, "ground_state": {"method": "r²SCAN+U", "program": "dft", "energy_above_hull_meV_per_atom": 92}, "notes_on_the_results": {"notes": ["By their coarse meshes of k-points, the list's energies can be several meV off.", "Learned potentials relaxed some other structures of this formula and put them higher, and DFT didn't calculate them, so one may still be lower.", "Spins are opposed in all of the Pu–Pu pairs at 4.23 Å and in half at 5.91 Å. The spins form alternating (110) layers, 3.6 Å apart. The pairs that O bridges at over 140° are Pu–O–Pu at 4.23 Å (180°), all opposed.", "This is the lowest state found from six collinear starts. The list's distances and energies, per Pu, are from rougher runs with fewer k-points, on the structure relaxed from parallel spins. With the full k-points, and relaxed only where that promised a gain, this state lies 13.9 meV per Pu below parallel spins. Relaxing this order promised next to no gain, so its structure is the one to which the parallel start relaxed. The list leaves out further states, from +0.1 up.", "The electrons with a U may settle in several states, and this is the lowest that a search found in this cell."]}}